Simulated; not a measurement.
{"formula": "MgNi2Sn", "space_group": "P6_3/mmc", "property": "Bader charges", "method": {"name": "r²SCAN, with Bader's analysis of the density", "program": "our DFT code", "known_error": "In our tests on over 100 crystals, our DFT code's and VASP's mean charges of an element differed by 0.01 e in the median, and by about 0.3 e at most, in perchlorates, where our DFT code's match a calculation with all the electrons."}, "notes": ["A Bader charge is not an oxidation state: in a salt it's usually smaller, and in an alloy it also counts how the atoms share the space.", "Our own script averages the atoms' charges, and gives any maximum of the density on a bond between two like atoms of a non-metal or metalloid to those atoms.", "Electrons between the atoms, as in an electride, count as an atom's unless the density has a maximum there.", "The values leave out spin–orbit coupling."], "structure": {"cell": {"a": 4.259, "c": 7.558}, "sites": [["Mg", "2a", 0, 0, 0], ["Ni", "4f", "1/3", "2/3", 0.5899], ["Sn", "2c", "1/3", "2/3", 0.25]], "relaxed_in": "r²SCAN", "starting_structure": "a calculated one from the Open Quantum Materials Database"}, "values": {"mean_charges_e": {"Mg": 1.58, "Ni": -0.76, "Sn": -0.06}, "mean_basin_volumes_Å3": {"Mg": 5.6, "Ni": 16.0, "Sn": 21.7}}, "ground_state": {"method": "r²SCAN", "program": "our DFT code", "energy_above_hull_meV_per_atom": 11, "magnetic_order": "none"}, "run_times": {"this_property": ["Our DFT code, r²SCAN single point with Bader charges (8 atoms, 1,008 k-points): 22 s on 4 vCPUs (AMD EPYC)."]}}